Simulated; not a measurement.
{"formula": "TmNiSi2", "space_group": "Cmcm", "property": "Bader charges", "method": {"name": "r²SCAN, with Bader's analysis of the density", "program": "our DFT code", "known_error": "In our tests on ten compounds of lanthanides with 4f in the core, our DFT code's charge on the lanthanide was 0.03 to 0.08 e higher than VASP's, and no other element's differed by more."}, "notes": ["Sites are numbered by element in the order of the structure's list, and are given only where an element's atoms differ by 0.05 e or more.", "A Bader charge is not an oxidation state: in a salt it's usually smaller, and in an alloy it also counts how the atoms share the space.", "Our own script averages the atoms' charges, and gives any maximum of the density on a bond between two like atoms of a non-metal or metalloid to those atoms.", "Electrons between the atoms, as in an electride, count as an atom's unless the density has a maximum there.", "The remaining notes are on the crystal's structure and ground state.", "Tm is calculated as trivalent, with its 4f electrons held in the core, so their moment and levels are left out. Its PAW file is pslibrary's, regenerated with an added f projector that was set by agreement with VASP."], "values": {"mean_charges_e": {"Tm": 1.64, "Ni": -1.06, "Si": -0.29}, "charges_of_unlike_sites_e": {"Si1": -0.73, "Si2": 0.16}, "mean_basin_volumes_Å3": {"Tm": 14.6, "Ni": 14.8, "Si": 16.6}}, "structure": {"cell": {"a": 3.899, "b": 16.42, "c": 3.907}, "sites": [["Tm", "4c", 0, 0.1059, 0.25], ["Ni", "4c", 0, 0.3242, 0.25], ["Si", "4c", 0, 0.4601, 0.25], ["Si", "4c", 0, 0.7495, 0.25]], "relaxed_in": "r²SCAN", "starting_structure": "a calculated one from the Materials Project"}, "ground_state": {"method": "r²SCAN", "program": "our DFT code", "energy_above_hull_meV_per_atom": 0, "magnetic_order_without_4f_moments": "none"}, "run_times": {"this_property": ["Our DFT code, r²SCAN single point with Bader charges (8 atoms, 720 k-points): 29 s on 4 vCPUs (AMD EPYC)."]}}